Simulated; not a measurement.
{"formula": "Y2MgRu2", "space_group": "Immm", "property": "electric field gradients and quadrupole couplings", "method": {"name": "r²SCAN", "program": "dft", "known_error": "In our tests on 74 crystals, none a known magnet or with a U, 83 quadrupole couplings lay typically 10% from the measured ones, but small ones can be far off, and in four salts with nearly degenerate d orbitals Fe's Mössbauer splittings were mostly 1.6 to 3 times too large."}, "notes": ["The gradients are for atoms at rest. Vzz is the tensor's principal value of largest size. A coupling is the size of eQVzz/h, for the isotope's tabulated quadrupole moment Q (Stone, IAEA, INDC(NDS)-0833, 2021).", "The gradients are those of the magnetic state, whose order, uneven filling of the orbitals or slight distortion can give a site a gradient or an asymmetry that the structure's symmetry forbids. Where it makes a site's atoms differ, the largest is given. An NQR line leaves out the hyperfine field of that order, which would split it."], "caution": "Some of these results are doubtful; see the notes after them.", "values": {"sites": {"Y": {"Vzz_1e21_V_per_m2": -4.14, "asymmetry": 0.58}, "Mg": {"Vzz_1e21_V_per_m2": 2.58, "asymmetry": 0.67, "Vzz_axis": "along c", "isotope": "25Mg", "quadrupole_coupling_size_MHz": 12.4, "highest_NQR_line_MHz": 3.46}, "Ru": {"Vzz_1e21_V_per_m2": 2.52, "asymmetry": 0.52, "isotope": "101Ru", "quadrupole_coupling_size_MHz": 28.0, "highest_NQR_line_MHz": 8.02}}}, "structure": {"cell": {"a": 4.411, "b": 5.725, "c": 8.354}, "sites": [["Y", "4i", 0, 0, 0.2944], ["Mg", "2b", 0, 0.5, 0.5], ["Ru", "4g", 0, 0.2858, 0]], "relaxed_in": "r²SCAN", "starting_structure": "a calculated one from the Alexandria database"}, "ground_state": {"method": "r²SCAN", "program": "dft", "energy_above_hull_meV_per_atom": 20, "magnetic_order": "antiferromagnetic", "kind_of_order_is_decided_in_this_method": false}, "notes_on_the_results": {"notes": ["At Y and Ru, a coarser mesh of k-points may change the gradient by up to a quarter, or by 0.04 × 10²¹ V/m² where it is small.", "The remaining notes are on the crystal's structure and ground state.", "The magnetic order is undecided, since the lowest states are too close to rank with confidence. DFT often gives a metal weak moments that the real one lacks, so this one's may not be real.", "The ground state leaves out spin–orbit coupling, which is strong on Ru, and can change or remove the moments, and with them the order and any gap."]}, "run_times": {"this_property": ["r²SCAN single point with electric field gradients, 2 runs (10 atoms, spin-polarised): 1.8 min (960 k-points) and 2.0 min (2,025 k-points) on 16 vCPUs (AMD EPYC)."]}}